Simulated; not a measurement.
{"formula": "Li2MnSnO4", "space_group": "I-4m2", "property": "relaxed structure and formation energy", "method": {"name": "r²SCAN+U (U = 1.7 eV on Mn)", "program": "dft", "known_error": "On oxides and halides with a U in our tests, it missed measured formation enthalpies by 0.03 eV per atom and volumes by 1% on average. Its competing phases and elements may have used any of our builds. Put on one zero, their energies agreed within 0.13 meV per atom in nine of ten, but about one magnetic run in fifty ended in another state."}, "notes": ["A learned potential took the relaxation's first steps, and DFT finished it. No distortion of lower symmetry was looked for, except any that an order of spins or orbitals brings, so the crystal may be unstable against one.", "The values with spin–orbit coupling rest on a further run, with no atom moved and the spins started along c. All the others leave it out.", "The hull is built from a list of measured and predicted phases of these elements, in the same method. Most of those were relaxed by a learned potential and then loosely by DFT, which in a few left the potential's cell as it was.", "The energies of the metals with a U, and of O₂, F₂ and Cl₂, each have a shift that is fitted to measured formation enthalpies.", "A label such as Li1 counts that element's sites, in the structure's order.", "The formation energy is relative to bcc Li, Mn's fitted energy, grey Sn and O₂'s fitted energy.", "The relaxed crystal is itself among the listed phases, one from the Materials Project.", "Its gap is called direct or indirect in the zone of the magnetic cell, which is twice as large as the crystal's primitive cell and folds its bands.", "In our tests on oxides of divalent Mn or Ni, the gap in r²SCAN with a U was mostly too narrow, by up to 1.8 eV.", "r²SCAN+U can choose the wrong magnetic order, or give one to a crystal that really has none."], "caution": "Some of these results are doubtful; see the notes after them.", "structure": {"cell": {"a": 4.199, "c": 9.438}, "sites": [["Li", "2a", 0, 0, 0], ["Li", "2c", 0, 0.5, 0.25], ["Mn", "2b", 0, 0, 0.5], ["Sn", "2d", 0, 0.5, 0.75], ["O", "4e", 0, 0, 0.2549], ["O", "4f", 0, 0.5, 0.5357]], "relaxed_in": "r²SCAN+U (U = 1.7 eV on Mn)", "before_relaxation": {"source": "a calculated one from the Materials Project", "space_group": "I-4m2", "cell": {"a": 4.273, "c": 9.47}, "sites": [["Li", "2a", 0, 0, 0], ["Li", "2c", 0, 0.5, 0.25], ["Mn", "2b", 0, 0, 0.5], ["Sn", "2d", 0, 0.5, 0.75], ["O", "4e", 0, 0, 0.2559], ["O", "4f", 0, 0.5, 0.5339]]}}, "values": {"formation_energy_eV_per_atom": -2.069, "energy_above_hull_meV_per_atom": 25, "band_gap_eV": 1.16, "gap_is_direct": false, "least_direct_gap_eV": 1.29, "density_g_per_cm3": 5.02, "volume_Å3_per_atom": 10.4, "magnetic_order": "antiferromagnetic", "kind_of_order_is_decided_in_this_method": true, "net_moment_μB_per_formula_unit": 0.0, "formation_energy_with_spin_orbit_eV_per_atom": -2.066, "band_gap_with_spin_orbit_eV": 1.15, "dimensions_of_bonding": 3, "is_polar": false, "nearest_neighbours_Å": {"Sn–O": 2.02, "Li–O": 2.1, "Mn–O": 2.13}, "neighbours": {"Li1": "6 O (4 at 2.13 and 2 at 2.41 Å) [LiO₆ octahedron, uneven bonds, angles 81 to 99°]", "Li2": "6 O (4 at 2.10 and 2 at 2.70 Å) [LiO₆ octahedron, uneven bonds]", "Mn": "6 O (4 at 2.13 and 2 at 2.31 Å) [MnO₆ octahedron, angles 81 to 99°]", "Sn": "6 O (2 at 2.02 and 4 at 2.10 Å) [SnO₆ octahedron]", "O1": "3 Li (2 at 2.10 and 1 at 2.41 Å), 2 Sn at 2.10 Å and 1 Mn at 2.31 Å", "O2": "1 Sn at 2.02 Å, 3 Li (2 at 2.13 and 1 at 2.70 Å) and 2 Mn at 2.13 Å"}, "shortest_distances_of_other_pairs_Å": {"Li–Mn": 2.97, "Li–Sn": 2.97, "Li–Li": 3.16, "Mn–Sn": 3.16}, "lowest_mixture_of_other_formulas": [{"formula": "Li2SnO3", "space_group": "C2/c", "share_of_atoms": 0.75, "formation_energy_eV_per_atom": -2.135}, {"formula": "MnO", "space_group": "Fm-3m", "share_of_atoms": 0.25, "formation_energy_eV_per_atom": -1.97, "structure_is_from": "the Materials Project"}], "energy_above_that_mixture_meV_per_atom": 25}, "notes_on_the_results": {"notes": ["Through its 6 O, Li1 shares edges with 4 Li, 4 Mn and 4 Sn, and corners with 4 Li (Li–O–Li 162°) and 2 Mn. Through its 6 O, Li2 shares edges with 4 Li, 4 Mn and 4 Sn, and corners with 4 Li (Li–O–Li 177°) and 2 Sn. Through its 6 O, Mn shares edges with 8 Li and 4 Sn, and corners with 2 Li and 4 Mn (Mn–O–Mn 162°). Through its 6 O, Sn shares edges with 8 Li and 4 Mn, and corners with 2 Li and 4 Sn (Sn–O–Sn 177°).", "Learned potentials relaxed some other structures of this formula and put them higher, and DFT didn't calculate them, so one may still be lower. The nearest is in space group C2/c, and is estimated to lie about 30 meV per atom higher.", "Occupations of the d shells' natural orbitals, out of 1 for each spin, with U = 1.7 eV on Mn: Mn, majority 1.00 × 3, 0.99 × 2 and minority 0.11, 0.08, 0.04, 0.03 × 2."]}, "run_times": {"relaxation_and_ground_state": ["r²SCAN+U single point, 7 runs (spin-polarised): from 11 s (8 atoms, 200 k-points, light settings) to 23 s (16 atoms, 128 k-points, light settings) on 4 vCPUs (Intel Xeon), summing to 1.9 min.", "r²SCAN+U single point, 2 runs (16 atoms, spin-polarised): 10 s (128 k-points, light settings) and 17 s (240 k-points) on 16 vCPUs.", "r²SCAN+U search for the lowest filling of the orbitals (8 atoms, 32 k-points, spin-polarised, light settings): 7 s on 4 vCPUs (Intel Xeon).", "r²SCAN+U relaxation, 2 runs (spin-polarised, 6 steps): 19 s (8 atoms, 512 k-points) and 30 s (16 atoms, 240 k-points) on 16 vCPUs.", "r²SCAN+U single point with band energies, 3 runs (16 atoms, 240 k-points, spin-polarised): from 12 s (bands at 15 k-points) to 23 s (bands at 76 k-points) on 16 vCPUs, summing to 49 s.", "r²SCAN+U single point with band energies (16 atoms, 48 k-points, bands at 11 k-points, spin-polarised): 15 s on 4 vCPUs (Intel Xeon).", "r²SCAN+U+SOC single point with band energies (16 atoms, 48 k-points, bands at 11 k-points): 21 s on 16 vCPUs (Intel Xeon).", "Together these used 48 vCPU-minutes."]}}